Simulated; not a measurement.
{"formula": "Ag3ClF4", "space_group": "Cc", "property": "Bader charges", "method": {"name": "r²SCAN, with Bader's analysis of the density", "program": "our DFT code", "known_error": "In our tests on over 100 crystals, our DFT code's and VASP's mean charges of an element differed by 0.01 e in the median, and by about 0.3 e at most, in perchlorates, where our DFT code's match a calculation with all the electrons."}, "notes": ["Sites are numbered by element in the order of the structure's list, and are given only where an element's atoms differ by 0.05 e or more.", "A Bader charge is not an oxidation state: in a salt it's usually smaller, and in an alloy it also counts how the atoms share the space.", "Our own script averages the atoms' charges, and gives any maximum of the density on a bond between two like atoms of a non-metal or metalloid to those atoms.", "The remaining notes are on the crystal's structure and ground state.", "r²SCAN can choose the wrong magnetic order, or give one to a crystal that really has none."], "caution": "The crystal's structure or ground state is in some doubt; see the notes after the results.", "structure": {"cell": {"a": 13.103, "b": 5.802, "c": 7.656, "beta": 111.77}, "sites": [["Ag", "4a", 0, -0.0014, 0], ["Ag", "4a", 0.1017, 0.4919, 0.2313], ["Ag", "4a", 0.3032, -0.0013, 0.1272], ["Cl", "4a", 0.3047, 0.2649, 0.8788], ["F", "4a", 0.0962, 0.317, 0.4779], ["F", "4a", 0.1832, 0.2031, 0.1797], ["F", "4a", 0.4176, 0.2116, 0.5692], ["F", "4a", 0.5159, 0.2871, 0.2694]], "relaxed_in": "r²SCAN", "starting_structure": "a calculated one from the Alexandria database"}, "values": {"mean_charges_e": {"Ag": 1.04, "Cl": -0.44, "F": -0.67}, "charges_of_unlike_sites_e": {"Ag1": 1.0, "Ag2": 1.14, "Ag3": 0.99}, "mean_basin_volumes_Å3": {"Ag": 17.5, "Cl": 25.7, "F": 14.2}}, "ground_state": {"method": "r²SCAN", "program": "our DFT code", "energy_above_hull_meV_per_atom": 16, "magnetic_order": "ferrimagnetic"}, "notes_on_the_results": {"notes": ["The remaining notes are on the crystal's structure and ground state.", "The crystal's relaxation moved far from the starting structure.", "Without a U, the gap in r²SCAN of a compound with moments on an open d shell can be several times too narrow."]}, "run_times": {"this_property": ["Our DFT code, r²SCAN single point with Bader charges (16 atoms, 240 k-points, spin-polarised): 1.9 min on 16 vCPUs (Intel Xeon)."]}}